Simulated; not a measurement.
{"formula": "Na2Zn3(SeO3)4", "space_group": "C2/c", "property": "an insulator's quasiparticle gap, as photoemission measures it", "method": {"name": "a repeat of G₀W₀, starting from the crystal as relaxed in r²SCAN", "program": "VASP 6.6.1", "settings": {"start": "r²SCAN"}, "as_run": ["G₀W₀ was repeated only on a coarser k-mesh and with the smaller bases, with no estimate of the repeat's own error. The corrections for finer meshes and for the largest basis are our DFT code's in both results, and are unchecked."], "by_quantity": ["band gap, least direct gap: G₀W₀ from r²SCAN"], "the_first_calculation_in_general": "One step of many-body perturbation theory corrects a starting functional's band edges for screened exchange and correlation. Excitons, phonons and spin–orbit coupling, which usually lower absorption edges, are left out. Started from r²SCAN it averaged 0.1 eV above 24 simple solids' measured gaps, and started from HSE06 0.3, scattering by 0.2. From r²SCAN, shallow filled d levels left gaps too narrow, by 1.4 eV in CuCl and 0.5 in ZnO, probably partly because our basis is incomplete. Our DFT code calculates the quasiparticle levels. Our own scripts extrapolate them in plane waves and k-points, interpolate the corrections onto the crystal's denser bands, and for heavy atoms may estimate spin–orbit coupling from its effect in r²SCAN."}, "notes": ["VASP repeated G₀W₀ from r²SCAN on the ground state's structure, with its own PAW files, on 1 k-point. A band edge lies off that mesh, so the two codes are taken to differ there as they do on it. VASP also repeated the runs that extrapolate the basis, up to a cutoff of 165 eV in the screening, on a coarse mesh. The corrections for finer meshes and higher cutoffs are our DFT code's."], "caution": "Some of these results are doubtful; see the notes after them.", "values": {"band_gap_by_G₀W₀_from_r²SCAN_in_eV": 6.33, "least_direct_gap_by_G₀W₀_from_r²SCAN_in_eV": 6.4, "excess_of_the_least_direct_gap_over_the_band_gap_by_G₀W₀_from_r²SCAN_in_eV": 0.07}, "structure": {"cell": {"a": 12.209, "b": 6.704, "c": 14.573, "beta": 90.2}, "sites": [["Na", "8f", 0.1266, 0.1345, 0.465], ["Zn", "4e", 0, 0.2315, 0.25], ["Zn", "8f", 0.0075, 0.3122, 0.868], ["Se", "8f", 0.1403, 0.33, 0.0682], ["Se", "8f", 0.1813, 0.1014, 0.7313], ["O", "8f", 0.0301, 0.4009, 0.14], ["O", "8f", 0.0679, 0.2107, 0.9845], ["O", "8f", 0.0982, 0.0879, 0.6368], ["O", "8f", 0.1274, 0.3088, 0.7808], ["O", "8f", 0.1283, 0.0892, 0.2964], ["O", "8f", 0.1752, 0.4515, 0.524]], "relaxed_in": "r²SCAN", "starting_structure": "a measured one from the Crystallography Open Database"}, "notes_on_the_results": {"notes": ["Band gap by G₀W₀: 6.33 eV with VASP's runs in place of those of our DFT code, against 6.35 from our DFT code alone. The least direct gap is 6.40 eV, against 6.44.", "G₀W₀ was repeated only on a coarser k-mesh and with the smaller bases, with no estimate of the repeat's own error. The corrections for finer meshes and for the largest basis are our DFT code's in both results, and are unchecked."]}, "run_times": {"this_calculation": ["VASP, G₀W₀@r²SCAN quasiparticle energies with their ground state, 3 runs (42 atoms, 1 k-point): from 12 min (1,620 bands, 100 eV screening cutoff) to 26 min (3,120 bands, 165 eV screening cutoff) on 60 vCPUs, summing to 52 min."]}}